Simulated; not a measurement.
{"formula": "CaMg3Ag", "space_group": "Cmmm", "property": "optical response and colour of a metal", "method": {"name": "r²SCAN", "program": "dft", "known_error": "In our tests on 21 metals, its reflectance near 633 nm missed the measured one by 4 percentage points in the median, but by 19 to 28 in copper, TiN and AuAl₂, and in an earlier test by 38 in VN."}, "notes": ["The spectrum is that of independent particles, without local fields or spin–orbit coupling. The free electrons' damping isn't calculated, but taken as 0.1 eV. The transitions between bands are smeared by 0.1 eV, and their lifetimes, which would smooth peaks and dips, are left out.", "A reflectance is a flat surface's at normal incidence, and the colour is that of its mirror reflection in daylight. They and ε are means over polarisations. The film is free-standing and has that mean ε, and the sunlight is AM1.5G. The sphere is far smaller than the wavelength, and a value for a range is a mean over photon energy.", "r²SCAN puts the filled d bands of Ag too high, so any transitions from them begin too low, in a true metal by some tenths of an eV.", "The lowest plasmon is taken as the first energy at which ε₁ rises through zero with an ε₂ under 2, or under 5 if that zero is sharp. The strongest peak of energy loss can lie far higher. Over 8 eV ε₁ often grazes zero, so the plasmon can be many eV wide, and another zero could have counted. Its energy hasn't been tested against measurement."], "structure": {"cell": {"a": 8.706, "b": 12.684, "c": 4.439}, "sites": [["Ca", "4i", 0, 0.2872, 0], ["Mg", "2a", 0, 0, 0], ["Mg", "2c", 0.5, 0, 0.5], ["Mg", "8q", 0.1924, 0.1258, 0.5], ["Ag", "4g", 0.3124, 0, 0]], "relaxed_in": "r²SCAN", "starting_structure": "a calculated one from the Alexandria database"}, "values": {"unscreened_plasma_energy_of_free_electrons_eV": 5.33, "least_unscreened_plasma_energy_over_polarisations_eV": 4.41, "polarisation_of_plasmon_and_onset": "along c", "lowest_plasmon_eV": 9.61, "interband_onset_eV": null, "reflectance_percent": {"450 nm": 77, "550 nm": 78, "633 nm": 80, "650 nm": 80}, "permittivity_at_633_nm": {"ε1": -18, "ε2": 11}, "interband_ε2": {"0.5 eV": 84, "0.75 eV": 45, "1 eV": 29, "1.25 eV": 26, "1.5 eV": 28, "2 eV": 10, "3 eV": 3.7, "5 eV": 2.2}, "plasmonic_quality_−ε1/ε2_at_633_nm": 1.7, "colour_CIELAB": {"L*": 91, "a*": 0, "b*": 2, "C*": 2}, "sunlight_absorbed_by_an_opaque_piece_percent": 21, "daylight_through_a_10_nm_film_percent": 34, "width_of_hyperbolic_range_eV": 0.0, "absorption_of_a_small_sphere_in_water_um2_per_um3": {"400 to 700 nm": 20, "700 to 1350 nm": 3.2}, "mean_interband_ε2_from_800_to_2500_nm": 38}, "ground_state": {"method": "r²SCAN", "program": "dft", "energy_above_hull_meV_per_atom": 12, "magnetic_order": "none"}, "notes_on_the_results": {"notes": ["The free electrons' plasma energy is 5.33 eV (5.6 along a, 4.4 along b and 5.9 along c). The plasmon is given for light polarised along c, where the crystal conducts best. With the transitions between bands, the lowest plasmon lies at 9.61 eV, where that polarisation's ε₁ rises through zero and ε₂, with the free electrons' part, is 0.44.", "For light polarised along c, the ε₂ of the transitions between bands is already over 1 at 0.3 eV, the lowest energy that is looked at, so no onset is given. A clear window, in which it stays under 1 just above the plasmon, is looked for only where the plasmon lies under 5 eV.", "At 633 nm, depending on the polarisation, it reflects 80% along a, 78% along b and 82% along c, a contrast of 4 points.", "The absorption of a small sphere of it in water has no strong, clear peak between 0.5 and 5 eV, but rises to 185 μm² per μm³ by 5 eV. The sphere's plasmon needs ε₁ near −3.5 and a small ε₂."]}, "run_times": {"this_property": ["r²SCAN single point with independent-particle optics (10 atoms, 250 k-points, 141 bands, k·p interpolation between the k-points): 2.2 min on 4 vCPUs (AMD EPYC)."]}}